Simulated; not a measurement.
{"formula": "Sc2Rh2Zn", "space_group": "Immm", "property": "plasma frequency and Fermi velocity", "method": {"name": "r²SCAN", "program": "The DFT code and BoltzTraP2 26.3.1", "known_error": "In our tests on 28 metals, its plasma frequencies missed the measured ones by 13% in the median and were mostly too high, most of all in the magnets Fe and FeSn, at 1.7 and 2.6 times the measured."}, "notes": ["BoltzTraP2 interpolated the bands from 381 irreducible k-points. The sums over the Fermi surface are at 300 K, without spin–orbit coupling. The plasma frequency is Drude's, unscreened. All electrons are taken to have one mean free path λ, which isn't calculated. Correlations that make electrons heavier are left out."], "structure": {"cell": {"a": 4.048, "b": 5.667, "c": 7.527}, "sites": [["Sc", "4i", 0, 0, 0.2965], ["Rh", "4g", 0, 0.2663, 0], ["Zn", "2b", 0, 0.5, 0.5]], "relaxed_in": "r²SCAN", "starting_structure": "a calculated one from the Alexandria database"}, "values": {"plasma_frequency_eV": 4.35, "rms_fermi_velocity_1e5_m_per_s": 4.84, "resistivity_times_mean_free_path_1e-16_ohm_m2": 13.4, "lowest_plasma_frequency_eV": 3.42, "highest_plasma_frequency_eV": 5.34, "resistivity_times_mean_free_path_along_best_axis_1e-16_ohm_m2": 9.11, "resistivity_times_mean_free_path_along_worst_axis_1e-16_ohm_m2": 20.9}, "ground_state": {"method": "r²SCAN", "program": "dft", "energy_above_hull_meV_per_atom": 95, "magnetic_order": "none"}, "notes_on_the_results": {"notes": ["The plasma frequency is 5.34 eV along a, 4.08 along c and 3.42 along b, with a root mean square of 4.35. On their own k-mesh, these sums have 0.53 states per eV and atom at the Fermi level.", "The resistivity times λ is 9.11 × 10⁻¹⁶ Ω m² along a, 15.2 along c and 20.9 along b, with a harmonic mean of 13.4."]}, "run_times": {"this_property": ["r²SCAN single point with band energies, 3 runs (5 atoms, 576 k-points): from 17 s (bands at 152 k-points) to 31 s (bands at 381 k-points) on 4 vCPUs (Intel Xeon), summing to 73 s.", "BoltzTraP2, band interpolation and Boltzmann transport, 2 runs (5 atoms, 4 bands): 4 s (152 irreducible k-points) and 5 s (381 irreducible k-points) on 4 vCPUs (AMD EPYC).", "Together these used 5.5 vCPU-minutes."]}}